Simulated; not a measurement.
{"formula": "Hf2ZrIr2CuAl3", "space_group": "Amm2", "property": "Bader charges", "method": {"name": "r²SCAN, with Bader's analysis of the density", "program": "our DFT code", "known_error": "In our tests on over 100 crystals, our DFT code's and VASP's mean charges of an element differed by 0.01 e in the median, and by about 0.3 e at most, in perchlorates, where our DFT code's match a calculation with all the electrons."}, "notes": ["A Bader charge is not an oxidation state: in a salt it's usually smaller, and in an alloy it also counts how the atoms share the space.", "Our own script averages the atoms' charges, and gives any maximum of the density on a bond between two like atoms of a non-metal or metalloid to those atoms.", "Electrons between the atoms, as in an electride, count as an atom's unless the density has a maximum there.", "The values leave out spin–orbit coupling."], "structure": {"cell": {"a": 3.397, "b": 12.447, "c": 7.163}, "sites": [["Hf", "4d", 0, 0.2009, 0], ["Zr", "2a", 0, 0, 0.3969], ["Ir", "4e", 0.5, 0.168, 0.2985], ["Cu", "2a", 0, 0, 0.8], ["Al", "2b", 0.5, 0, 0.0545], ["Al", "4e", 0.5, 0.128, 0.6722]], "relaxed_in": "r²SCAN", "starting_structure": "a calculated one from the Open Quantum Materials Database"}, "values": {"mean_charges_e": {"Hf": 1.68, "Zr": 1.64, "Ir": -3.06, "Cu": -2.64, "Al": 1.25}, "mean_basin_volumes_Å3": {"Hf": 13.5, "Zr": 13.5, "Ir": 28.6, "Cu": 24.1, "Al": 9.9}}, "ground_state": {"method": "r²SCAN", "program": "our DFT code", "energy_above_hull_meV_per_atom": 25, "magnetic_order": "none"}, "run_times": {"this_property": ["Our DFT code, r²SCAN single point with Bader charges (9 atoms, 600 k-points): 55 s on 4 vCPUs (AMD EPYC)."]}}